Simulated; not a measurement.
{"formula": "Ba2PdH4", "space_group": "Pnma", "property": "Seebeck coefficient against doping and temperature", "of": {"carriers": "electrons"}, "method": {"name": "Boltzmann equation at a constant relaxation time, on HSE06's bands with spin–orbit coupling, as our own script fitted them to its levels and r²SCAN's", "program": "The DFT code and BoltzTraP2 26.3.1", "known_error": "In our only tests with gaps over 1 eV in r²SCAN, on three oxides and TiCoSb, whose gaps reach 2.2 eV, it fell short of all 14 measured coefficients, typically by a third. Our checks add no k-points between the lines that a note describes, so a value can occasionally be off by several times what they show, above all where many bands cross near an edge, as in a supercell."}, "notes": ["Each mass is that of one parabolic band with as many electrons and the same conductivity or Seebeck coefficient.", "The values without an axis are for grains of all orientations side by side.", "While one sign of carrier conducts, the coefficient depends on how the relaxation time changes with energy, and not on its length. The second set of values has scattering in proportion to the density of states, which in doped crystals missed measurements by more, nearly always falling short, and sometimes had the wrong sign.", "Doping only moves the Fermi level in the static crystal's bands, which is crude at 10²¹ per cm³. Phonon drag and polarons are left out, and whether the crystal can be so doped or so heated isn't calculated.", "The remaining notes are on the crystal's structure and ground state.", "The gap in r²SCAN is typically 20 to 30% too narrow, by our tests."], "values": {"net_doping_per_cm3": [1e+18, 1e+19, 1e+20, 1e+21], "seebeck_coefficient_microvolt_per_K": {"300 K": [-553, -357, -178, -72], "600 K": [-673, -475, -284, -127], "900 K": [-737, -539, -343, -164]}, "seebeck_coefficient_with_scattering_by_density_of_states_microvolt_per_K": {"300 K": [-469, -274, -104, -20], "600 K": [-580, -383, -194, -54], "900 K": [-649, -451, -257, -91]}, "seebeck_coefficient_by_axis_microvolt_per_K": {"a": {"300 K": [-556, -360, -182, -75], "600 K": [-677, -480, -288, -133], "900 K": [-742, -544, -348, -169]}, "b": {"300 K": [-554, -357, -175, -60], "600 K": [-661, -463, -271, -111], "900 K": [-724, -526, -330, -152]}, "c": {"300 K": [-545, -349, -176, -81], "600 K": [-679, -482, -292, -131], "900 K": [-742, -544, -348, -165]}}, "conductivity_over_relaxation_time_1e18_per_ohm_m_s": {"300 K": [0.041, 0.4, 3.8, 27], "600 K": [0.031, 0.31, 3.0, 24], "900 K": [0.025, 0.25, 2.5, 21]}, "conductivity_over_relaxation_time_by_axis_1e18_per_ohm_m_s": {"a": {"300 K": [0.056, 0.56, 5.3, 38], "600 K": [0.045, 0.44, 4.3, 35], "900 K": [0.037, 0.36, 3.6, 31]}, "b": {"300 K": [0.038, 0.38, 3.5, 23], "600 K": [0.028, 0.28, 2.7, 20], "900 K": [0.021, 0.21, 2.0, 16]}, "c": {"300 K": [0.028, 0.28, 2.5, 20], "600 K": [0.022, 0.22, 2.1, 18], "900 K": [0.018, 0.18, 1.8, 16]}}, "fermi_level_above_the_conduction_band_bottom_eV": {"300 K": [-0.1, -0.04, 0.04, 0.17], "600 K": [-0.27, -0.15, -0.02, 0.14], "900 K": [-0.47, -0.29, -0.1, 0.1]}, "conductivity_mass_in_electron_masses": {"300 K": [0.69, 0.7, 0.75, 1.0], "600 K": [0.9, 0.9, 0.93, 1.2], "900 K": [1.1, 1.1, 1.1, 1.3]}, "seebeck_mass_in_electron_masses": {"300 K": [1.6, 1.6, 1.7, 2.5], "600 K": [2.0, 2.0, 2.1, 2.4], "900 K": [2.2, 2.2, 2.2, 2.3]}, "highest_power_factor_over_relaxation_time_1e10_W_per_m_K2_s": {"300 K": 14, "600 K": 39, "900 K": 57}, "doping_at_that_power_factor_per_cm3": {"300 K": 8e+20, "600 K": 8e+20, "900 K": 1e+21}, "seebeck_coefficient_at_that_power_factor_microvolt_per_K": {"300 K": -79, "600 K": -138, "900 K": -166}, "with_a_coefficient_of_at_least_100_microvolt_per_K": {"highest_power_factor_over_relaxation_time_1e10_W_per_m_K2_s": {"300 K": 14}, "doping_at_that_power_factor_per_cm3": {"300 K": 4e+20}, "seebeck_coefficient_at_that_power_factor_microvolt_per_K": {"300 K": -101}}, "gap_of_these_bands_eV": 2.33}, "structure": {"cell": {"a": 8.052, "b": 5.775, "c": 10.183}, "sites": [["Ba", "4c", 0.0131, 0.25, 0.1668], ["Ba", "4c", 0.3539, 0.25, 0.9034], ["Pd", "4c", 0.259, 0.25, 0.5804], ["H", "4c", 0.1715, 0.25, 0.4196], ["H", "4c", 0.4764, 0.25, 0.6112], ["H", "8d", 0.1787, 0.5048, 0.6561]], "relaxed_in": "r²SCAN", "starting_structure": "a calculated one from the Materials Project"}, "ground_state": {"method": "r²SCAN", "program": "dft", "energy_above_hull_meV_per_atom": 0, "magnetic_order": "none"}, "notes_on_the_results": {"notes": ["The bands are r²SCAN's, corrected by a fit to HSE06's own levels at 48 k-points. Near the edges the fit misses a point that is left out of it by about 8 meV, on average.", "The bands have a gap of 2.33 eV, against a gap of 1.85 eV in r²SCAN with spin–orbit coupling.", "Within 0.3 eV of their bottom, the conduction bands have minima at the zone-boundary point k = (0, 0.5, 0.5) (one valley, shared by 2 bands), at a point near k = (0, 0.43, 0) (2 valleys, 0.02 eV higher), at a point near k = (0, 0.4, 0.47) (2 valleys, 0.14 eV higher), at the zone-boundary point k = (0, 0.5, 0.5) (one valley, 0.15 eV higher) and further off at other points. Here k is in the reciprocal axes of the conventional cell. Valleys with a barrier of under 15 meV between them count as one. Where two bands cross, the interpolation can make the crossing look like a valley.", "The sums count the calculated bands' states within 1.2 eV of the band edges, with BoltzTraP2's limit on the Fermi function's argument (fd._FD_XMAX) set to 60. For the second set, our script finds the mean squared velocity at each energy in bins of 0.005 meV, on up to eight randomly shifted k-meshes.", "BoltzTraP2 interpolated the bands from 477 k-points that symmetry leaves distinct, and misses further points near the edges by about 1 meV. The crystal's lattice planes lie up to 10.2 Å apart, so each k-point near a band edge was put on a line of 12 across the zone, at right angles to those planes. As a check, the sums were repeated with lines of half as many, and with a Fourier series that is smoother from one line to the next, each time with other random shifts. That changes the given tables of Seebeck coefficients and conductivities by 2% or less, with a coefficient's size taken as at least 86 μV/K and at most 500.", "The highest power factor is sought among the dopings of 10¹⁷ to 10²¹ per cm³ that give the coefficient the carriers' own sign, and leave the Fermi level within 0.5 eV of the gap. At 300 K its coefficient is under 100 μV/K in size, so the carriers' own conduction of heat would leave a poor thermoelectric."]}, "run_times": {"this_property": ["r²SCAN+SOC single point with band energies, 8 runs (28 atoms, 24 k-points): from 16 s (bands at 6 k-points) to 61 s (bands at 68 k-points) on 16 vCPUs (AMD EPYC), summing to 4.3 min.", "Gaussian-process model of a hybrid's correction to the bands, 4 runs: 2 to 4 s each on 4 vCPUs (Intel Xeon), summing to 11 s.", "HSE06+SOC single point with band energies, 6 runs (28 atoms, 12 k-points, light settings): from 53 s to 81 s (both of those: bands at 6 k-points) on 32 vCPUs (AMD EPYC), summing to 7.2 min.", "r²SCAN+SOC single point with band energies, 4 runs (28 atoms, 24 k-points, bands at 75 k-points): 74 s to 2.1 min each on 16 vCPUs (Intel Xeon), summing to 7.0 min.", "BoltzTraP2, band interpolation and Boltzmann transport, 3 runs (28 atoms, 23 bands): from 18 s (477 irreducible k-points) to 23 s (358 irreducible k-points) on 4 vCPUs (Intel Xeon), summing to 64 s.", "BoltzTraP2, band interpolation and search for valleys (28 atoms, 23 bands, 183 irreducible k-points): 5 s on 4 vCPUs (Intel Xeon).", "Together these used 7.0 vCPU-hours."]}}